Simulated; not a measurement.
{"formula": "NaLa6FeI12", "space_group": "R-3", "property": "electronic permittivity and Born charges", "method": {"name": "HSE06 perturbation theory, with the ions held, on the structure from r²SCAN+rVV10, in its magnetic order", "program": "dft", "known_error": "In our tests of HSE06 on 15 magnetic insulators, beside four in which it gave no value or didn't finish, the electronic permittivity was typically 6% from the measured one, and no crystal's mean error was much over 10%, except in two compounds of Eu, whose values were 20 and 51% too high."}, "notes": ["The indices and the reflectance, at normal incidence, hold well below the gap and above the vibrations, and the polarisability is by Clausius and Mossotti's relation. A single permittivity is a mean over directions, and the single index and the reflectance follow from the mean electronic permittivity. The principal indices are listed lowest first, and the birefringence is their spread.", "Tensors have x along a and y in the plane of a and b, and a Born tensor is that of the atom at its site's listed position, with a row for each direction of the field. An element's sites are numbered in the structure's order.", "The structure's stability wasn't tested in HSE06.", "The values leave out spin–orbit coupling.", "The remaining notes are on the crystal's structure and ground state.", "Without a U, the gap in r²SCAN+rVV10 of a compound with moments on an open d shell can be several times too narrow.", "r²SCAN+rVV10 can choose the wrong magnetic order, or give one to a crystal that really has none.", "r²SCAN puts the magnetic metals Cr, Fe and Co too low in energy beside many of their compounds, so this crystal's energy above the hull may be too high."], "caution": "Some of these results are doubtful; see the notes after them.", "values": {"electronic_permittivity": 5.02, "refractive_index": 2.24, "principal_refractive_indices": [2.194, 2.263, 2.263], "birefringence": 0.069, "reflectance_below_the_gap": 0.147, "electronic_polarisability_Å3_per_formula_unit": 112, "electronic_permittivity_tensor": [[5.12, 0, 0], [0, 5.12, 0], [0, 0, 4.81]], "born_charges_e": [{"site": "Na", "mean": 1.13, "tensor": [[0.83, 0, 0], [0, 0.83, 0], [0, 0, 1.71]]}, {"site": "La", "mean": 2.74, "tensor": [[2.47, -0.08, -0.24], [-0.09, 3.18, -0.27], [-0.21, -0.33, 2.57]]}, {"site": "Fe", "mean": -2.75, "tensor": [[-2.84, 0.01, 0], [-0.01, -2.84, 0], [0, 0, -2.57]]}, {"site": "I1", "mean": -1.38, "tensor": [[-2.04, -0.74, -0.48], [-0.73, -1.03, -0.65], [-0.51, -0.63, -1.08]]}, {"site": "I2", "mean": -1.09, "tensor": [[-1.05, -0.04, 0.06], [-0.04, -0.86, -0.35], [0.08, -0.36, -1.35]]}]}, "structure": {"cell": {"a": 16.058, "c": 10.98}, "sites": [["Na", "3a", 0, 0, 0], ["La", "18f", 0.0452, 0.1614, 0.3494], ["Fe", "3b", 0, 0, 0.5], ["I", "18f", 0.0186, 0.5876, 0.1652], ["I", "18f", 0.0514, 0.1832, 0.8363]], "relaxed_in": "r²SCAN+rVV10", "starting_structure": "a calculated one from the Open Quantum Materials Database"}, "ground_state": {"method": "r²SCAN+rVV10", "program": "dft", "energy_above_hull_meV_per_atom": 32, "magnetic_order": "antiferromagnetic", "kind_of_order_is_decided_in_this_method": false}, "notes_on_the_results": {"notes": ["Where the gap without exact exchange is narrow or closed, as it is here, HSE06's electronic permittivity can be far off."]}, "run_times": {"this_property": ["HSE06 single point (40 atoms, 9 k-points, spin-polarised): 5.8 min on 16 vCPUs (Intel Xeon).", "HSE06 DFPT permittivity and Born charges with their ground state (40 atoms, 9 k-points, further k-points of its own for the field's response, spin-polarised): 2.0 h on 32 vCPUs (Intel Xeon).", "Together these used 66 vCPU-hours."]}}